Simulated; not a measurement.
{"formula": "RuPS", "space_group": "P2_1/c", "property": "point defect", "of": {"defect": "Br on S's site"}, "method": {"name": "HSE06 supercell at one k-point, with the atoms held where r²SCAN left them after a search in PBEsol, and corrected for its size", "program": "VASP 6.6.1, with our DFT code for the band gap and the permittivities, and pydefect 0.10.1 for the correction"}, "notes": ["Charges from +1 to −1 were calculated, in a supercell of 72 atoms whose images lie 11.0 Å apart. There, at one mean-value k-point, away from Γ, VASP relaxed eleven defect structures with PBEsol, and then, with r²SCAN, the best at each charge that the defect held. A relaxation stops, often at its first step in the second functional, once it is predicted to gain under 4 meV more in the first or 8 meV in the second, and that gain is counted. One that runs out of steps may have up to 50 meV left. The size correction (after Kumagai and Oba) uses a static permittivity of 22 to 25 by axis.", "Only the nearest neighbours are listed, so longer bonds may be left out."], "caution": "The crystal's structure or ground state is in some doubt; see the notes after the results.", "structure": {"cell": {"a": 5.747, "b": 5.772, "c": 5.812, "beta": 110.7}, "sites": [["Ru", "4e", 0.226, 0.0023, 0.2073], ["P", "4e", 0.3489, 0.1216, 0.6278], ["S", "4e", 0.1646, 0.6211, 0.309]], "relaxed_in": "r²SCAN", "starting_structure": "a calculated one from the Materials Project"}, "values": {"host_band_gap_eV": 1.24, "stable_charges": [1, 0, -1], "transition_levels": [{"charges": "+1/0", "above_valence_band_eV": 0.64, "below_conduction_band_eV": 0.6}, {"charges": "0/-1", "above_valence_band_eV": 0.95, "below_conduction_band_eV": 0.29}]}, "ground_state": {"method": "r²SCAN", "program": "our DFT code", "energy_above_hull_meV_per_atom": 92, "magnetic_order": "none"}, "notes_on_the_results": {"notes": ["VASP then ran HSE06 on three of the defect's structures and on the perfect cell, with the atoms held. Those are the states that were stable in r²SCAN or might become so, and the hybrid hasn't tested any other charge. The valence-band top is the perfect cell's highest level, moved by r²SCAN's step from its k-point to the true top, and the gap of 1.2 eV is HSE06's by our DFT code.", "As the Fermi level rises through the gap, the defect's charge goes from +1 to 0, then −1. (+1/0) lies 0.64 eV above the valence-band top and 0.60 eV below the conduction-band bottom. (0/−1) lies 0.95 eV above the valence-band top and 0.29 eV below the conduction-band bottom.", "Counting from the valence-band top, the study from r²SCAN's energies, in the same gap, has (+1/0) at 0.84 eV; (0/−1) at 1.11 eV.", "At a charge of +1, it has 3 Ru at 2.41 Å and 1 P at 2.44 Å, where S had 1 P at 2.23 Å and 3 Ru at 2.33 Å. At a charge of 0, with one unpaired electron and 69% of the atoms' spin on two Ru, it has 1 P at 2.42 Å and 3 Ru at 2.43 to 2.47 Å, where S had 1 P at 2.23 Å and 3 Ru at 2.33 Å. At a charge of −1, it has 1 P at 2.41 Å and 3 Ru at 2.45 to 2.51 Å, where S had 1 P at 2.23 Å and 3 Ru at 2.33 Å.", "The remaining notes are on the crystal's structure and ground state.", "The crystal lies 92 meV per atom above another structure of this formula, one from our own calculations in space group P2_1/c too but with its atoms arranged differently.", "At its size, the gap in r²SCAN is typically 20 to 40% too narrow, by our tests, and can be under half the real one."], "on_the_method": {"known_error": "Twenty donors' levels were 0.13 eV from measured ones on average, but the eight deeper than 0.1 eV were 0.3 off and the worst 1.2."}}, "run_times": {"this_property": ["Our DFT code, r²SCAN single point (12 atoms, 48 k-points): 8 s on 4 vCPUs (AMD EPYC).", "Our DFT code, HSE06 single point with band energies (12 atoms, 90 k-points, bands at 5 k-points): 2.1 min on 16 vCPUs (AMD EPYC).", "Our DFT code, r²SCAN single point with band energies (12 atoms, 96 k-points, bands at 4 k-points): 9 s on 4 vCPUs (AMD EPYC).", "Our DFT code, r²SCAN DFPT Γ-point phonons, permittivity and Born charges with their ground state (12 atoms, 150 k-points, further k-points of its own for the field's response): 54 s on 16 vCPUs (AMD EPYC).", "pydefect, finite-size charge corrections, 12 runs: 2 to 3 s each on 4 vCPUs (Intel Xeon), summing to 25 s.", "Its runs, timed or not, include those on the perfect crystal, and the semilocal search for the defect's structures."]}}